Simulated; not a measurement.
{"formula": "Fe2Nb5VSe20", "space_group": "Pm", "property": "band gap", "method": {"name": "HSE06, without phonons or spin–orbit coupling", "program": "dft", "known_error": "In our tests HSE06 left no gap in two magnets that are measured to have one of about 1 eV or more."}, "notes": ["The calculation keeps the crystal's symmetry, so it could miss a gap that needs orbitals or charges to order, or atoms to pair.", "Spin–orbit coupling, which is left out, can open a gap in a partly filled 4d or 5d shell.", "The remaining notes are on the crystal's structure and ground state.", "Without a U, r²SCAN+rVV10 can turn an insulating sulfide or selenide with moments into a metal, as r²SCAN did GaV₄S₈ in our tests, though most such metals had no gap in HSE06 either.", "r²SCAN+rVV10 can give a metal moments that are too large, or that the real one lacks, and can choose the wrong order."], "caution": "The crystal's structure or ground state is in some doubt; see the notes after the results.", "structure": {"cell": {"a": 9.177, "b": 3.502, "c": 19.005, "beta": 90.83}, "sites": [["Fe", "1a", 0, 0, 0], ["Fe", "1a", 0.4818, 0, 0.5037], ["Nb", "1a", 0.003, 0, 0.7197], ["Nb", "1a", 0.487, 0, 0.2301], ["Nb", "1b", 0.1757, 0.5, 0.0903], ["Nb", "1b", 0.1699, 0.5, 0.3656], ["Nb", "1b", 0.6953, 0.5, 0.8595], ["V", "1b", 0.6903, 0.5, 0.5924], ["Se", "1a", -0.0053, 0, 0.1317], ["Se", "1a", -0.0049, 0, 0.3022], ["Se", "1a", -0.0032, 0, 0.4272], ["Se", "1a", 0.3926, 0, 0.0926], ["Se", "1a", 0.3847, 0, 0.3646], ["Se", "1a", 0.5124, 0, 0.8003], ["Se", "1a", 0.513, 0, 0.6306], ["Se", "1a", 0.5277, 0, 0.9249], ["Se", "1a", 0.8932, 0, 0.586], ["Se", "1a", 0.9081, 0, 0.8558], ["Se", "1b", 0.169, 0.5, 0.9603], ["Se", "1b", 0.1788, 0.5, 0.6583], ["Se", "1b", 0.177, 0.5, 0.7831], ["Se", "1b", 0.2729, 0.5, 0.2302], ["Se", "1b", 0.2756, 0.5, 0.501], ["Se", "1b", 0.6543, 0.5, 0.4648], ["Se", "1b", 0.6641, 0.5, 0.1703], ["Se", "1b", 0.662, 0.5, 0.294], ["Se", "1b", 0.7885, 0.5, 0.7233], ["Se", "1b", 0.804, 0.5, -0.0043]], "relaxed_in": "r²SCAN+rVV10", "starting_structure": "a calculated one from the Materials Project"}, "values": {"band_gap_eV": 0.0}, "ground_state": {"method": "r²SCAN+rVV10", "program": "dft", "energy_above_hull_meV_per_atom": 14, "band_gap_eV": 0.0, "magnetic_order": "antiferromagnetic", "kind_of_order_is_decided_in_this_method": false}, "notes_on_the_results": {"notes": ["The remaining notes are on the crystal's structure and ground state.", "The magnetic order is undecided, since the lowest states are too close to rank with confidence."]}, "run_times": {"this_property": ["HSE06 single point with band energies, 2 runs (56 atoms, 5 k-points, bands at 3 k-points, spin-polarised): 5.2 to 6.4 min each on 32 vCPUs (AMD EPYC).", "PBEsol+U single point, 7 runs (56 atoms, 4 k-points, spin-polarised): 56 s to 3.2 min each on 4 vCPUs, summing to 14 min.", "PBEsol+U search for the lowest filling of the orbitals (56 atoms, 4 k-points, spin-polarised, light settings): 31 min on 16 vCPUs (Intel Xeon 6975P-C).", "Together these used 15 vCPU-hours."]}}